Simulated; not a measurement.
{"formula": "TiNb6Ga", "space_group": "Amm2", "property": "relaxed structure and formation energy", "method": {"name": "r²SCAN", "program": "dft", "known_error": "On alloys and other crystals with few anions or none in our tests, it missed measured formation enthalpies by 0.05 eV per atom and volumes by 1.5% on average. Its competing phases and elements may have used any of our builds. Put on one zero, their energies agreed within 0.13 meV per atom in nine of ten, but about one magnetic run in fifty ended in another state."}, "notes": ["A learned potential took the relaxation's first steps, and DFT finished it. No distortion of lower symmetry was looked for, except any that an order of spins or orbitals brings, so the crystal may be unstable against one.", "The hull is built from a list of measured and predicted phases of these elements, in the same method. Most of those were relaxed by a learned potential and then loosely by DFT, which in a few left the potential's cell as it was.", "In our tests the cohesive energies of 22 transition metals missed by 0.4 eV per atom on average, and a compound carries its elements' errors in proportion.", "The states at the Fermi level are averaged over about 0.1 eV.", "A label such as Nb1 counts that element's sites, in the structure's order.", "The formation energy is relative to ω-Ti (lower in r²SCAN than its usual form), bcc Nb and α-Ga.", "Our list of phases has no other structure of this formula, so none was compared.", "This is the lowest state found from ten collinear starts."], "values": {"formation_energy_eV_per_atom": -0.101, "energy_above_hull_meV_per_atom": 76, "cohesive_energy_eV_per_atom": 5.87, "band_gap_eV": 0.0, "states_at_fermi_level_per_eV_per_atom": 1.09, "unenhanced_sommerfeld_coefficient_mJ_per_K2_per_mol_of_atoms": 2.57, "density_g_per_cm3": 7.99, "volume_Å3_per_atom": 17.55, "magnetic_order": "none", "dimensions_of_bonding": 3, "is_polar": true, "nearest_neighbours_Å": {"Ti–Nb": 2.8, "Nb–Nb": 2.81, "Ti–Ga": 2.84}, "neighbours": {"Ti": "10 Nb (6 at 2.80 to 2.84 and 4 at 3.20 to 3.25 Å), 2 Ga at 2.84 Å and 2 Ti at 3.38 Å", "Nb1": "12 Nb at 2.83 to 3.38 Å and 2 Ga at 2.86 Å", "Nb2": "2 Ti at 2.80 Å and 12 Nb (6 at 2.81 to 2.86 and 6 at 3.21 to 3.38 Å)", "Nb3": "10 Nb at 2.81 to 3.38 Å, 2 Ga at 2.86 Å and 2 Ti at 3.20 and 3.25 Å", "Nb4": "10 Nb (6 at 2.83 to 2.85 and 4 at 3.21 to 3.38 Å), 2 Ti at 2.84 Å and 2 Ga at 3.21 and 3.24 Å", "Ga": "2 Ti at 2.84 Å and 10 Nb (6 at 2.86, 2 at 3.21 and 2 at 3.24 Å)"}, "shortest_distances_of_other_pairs_Å": {"Ga–Ga": 3.38}, "lowest_mixture_of_other_formulas": [{"formula": "Nb", "share_of_atoms": 0.625}, {"formula": "TiNbGa", "space_group": "P6_3/mmc", "share_of_atoms": 0.375, "formation_energy_eV_per_atom": -0.471, "structure_is_from": "Alexandria"}], "energy_above_that_mixture_meV_per_atom": 76}, "structure": {"cell": {"a": 3.377, "b": 9.098, "c": 9.136}, "sites": [["Ti", "2a", 0, 0, 0], ["Nb", "2a", 0, 0, 0.4976], ["Nb", "2b", 0.5, 0, 0.245], ["Nb", "4d", 0, 0.2469, 0.2493], ["Nb", "4e", 0.5, 0.2491, 0.4978], ["Ga", "2b", 0.5, 0, 0.7506]], "relaxed_in": "r²SCAN", "before_relaxation": {"source": "a calculated one from the Alexandria database", "space_group": "Amm2", "cell": {"a": 3.4, "b": 9.145, "c": 9.17}, "sites": [["Ti", "2a", 0, 0, 0], ["Nb", "2a", 0, 0, 0.4978], ["Nb", "2b", 0.5, 0, 0.2455], ["Nb", "4d", 0, 0.2479, 0.2491], ["Nb", "4e", 0.5, 0.2498, 0.4978], ["Ga", "2b", 0.5, 0, 0.7507]]}}, "run_times": {"relaxation_and_ground_state": ["The learned potential PET-MAD, first guess at the structure, which DFT may not use (8 atoms): 8 s on 4 vCPUs (AMD EPYC).", "r²SCAN single point, 15 runs (8 atoms): from 11 s to 39 s (both of those: 216 k-points, spin-polarised, light settings) on 4 vCPUs, summing to 6.2 min.", "r²SCAN single point, 8 runs (spin-polarised): from 10 s (16 atoms, 108 k-points, light settings) to 48 s (8 atoms, 640 k-points) on 16 vCPUs, summing to 3.5 min.", "r²SCAN relaxation, 2 runs (8 atoms): 15 s (252 k-points, 6 steps) and 26 s (640 k-points, 7 steps) on 16 vCPUs.", "r²SCAN single point with band energies (8 atoms, 288 k-points, bands at 247 k-points): 7 s on 16 vCPUs (AMD EPYC).", "Together these used 94 vCPU-minutes."]}}